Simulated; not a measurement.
{"formula": "Cr3B7O13Cl", "space_group": "F-43c", "property": "magnetic ground state among collinear orders", "method": {"name": "r²SCAN+U (U = 1 eV on Cr)", "program": "dft", "known_error": "On oxides and halides with a U in our tests, it told rightly whether a magnet has a net moment or is an antiferromagnet in 158 of 184, missed measured ordered moments by 0.3 μB on average, and gave an order to 10 of 11 that really have none. Its competing phases and elements may have used any of our builds. Put on one zero, their energies agreed within 0.13 meV per atom in nine of ten, but about one magnetic run in fifty ended in another state."}, "notes": ["The moments are spins alone, and a site's is that within a sphere whose radius is about 0.4 of its atom's shortest bond.", "In our tests on oxides, the gap in r²SCAN with a U missed measured ones by 0.5 eV on average, and was about as often too wide as too narrow."], "caution": "Some of these results are doubtful; see the notes after them.", "values": {"magnetic_order": "antiferromagnetic", "kind_of_order_is_decided_in_this_method": true, "net_moment_μB_per_formula_unit": 0.0, "site_moments_μB": {"Cr": [3.16, -3.16]}, "list_of_orders": [{"order": "the ground state's order (spins opposed in half of the Cr–Cr pairs at 4.28 Å, all of the other Cr–Cr pairs at 6.06 Å and all of the bridged Cr–Cr pairs at 6.06 Å)", "energy_meV_per_magnetic_atom": -7.7}, {"order": "spins opposed in half of the Cr–Cr pairs at 4.28 Å, 2/3 of the other Cr–Cr pairs at 6.06 Å and 2/3 of the bridged Cr–Cr pairs at 6.06 Å", "energy_meV_per_magnetic_atom": -4.5}, {"order": "spins opposed in 1/4 of the Cr–Cr pairs at 4.28 Å, half of the other Cr–Cr pairs at 6.06 Å and half of the bridged Cr–Cr pairs at 6.06 Å", "energy_meV_per_magnetic_atom": -3.8}, {"order": "parallel spins", "energy_meV_per_magnetic_atom": 0}]}, "structure": {"cell": {"a": 12.114}, "sites": [["Cr", "24c", 0, 0.25, 0.25], ["B", "24d", 0.25, 0, 0], ["B", "32e", 0.08, 0.08, 0.08], ["O", "8a", 0, 0, 0], ["O", "96h", 0.0189, 0.0966, 0.1797], ["Cl", "8b", 0.25, 0.25, 0.25]], "relaxed_in": "r²SCAN+U (U = 1 eV on Cr)", "starting_structure": "a measured one from the Crystallography Open Database"}, "ground_state": {"method": "r²SCAN+U", "program": "dft", "energy_above_hull_meV_per_atom": 0}, "notes_on_the_results": {"notes": ["By their coarse meshes of k-points, the list's energies can be several meV off.", "The lowest calculated mixture of competing phases rests on the fitted energy of Cr, with which that metal's compounds are usually off by 0.1 eV for each of its atoms, and seldom by over 0.3. Alloys and other metal-rich compounds of Cr are left out in r²SCAN+U, and one of them might lower the mixture.", "Spins are opposed in half of the Cr–Cr pairs at 4.28 Å and in all at 6.06 Å. The spins form alternating (111) layers, 3.5 Å apart. The pairs that Cl bridges at over 140° are Cr–Cl–Cr at 6.06 Å (180°), all opposed.", "This is the lowest state found from nine collinear starts. The list's distances and energies, per Cr, are from rougher runs with fewer k-points, on the structure relaxed from parallel spins. With the two compared states relaxed and with the full k-points, this state lies 7.7 meV per Cr below parallel spins. The list leaves out further states, from −1.9 up.", "The electrons with a U may settle in several states, and this is the lowest that a search found in this cell."]}}